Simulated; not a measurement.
{"formula": "Zr3NiRhAuZn3", "space_group": "P-6", "property": "electric field gradients and quadrupole couplings", "method": {"name": "r²SCAN", "program": "our DFT code", "known_error": "These runs use's own PAW data, which differ from the ground state's."}, "notes": ["The gradients are for atoms at rest. Vzz is the tensor's principal value of largest size. A coupling is the size of eQVzz/h, for the isotope's tabulated quadrupole moment Q (Stone, IAEA, INDC(NDS)-0833, 2021).", "Spin–orbit coupling is left out, which can move the gradients at and beside Au. In our tests it moved some heavy elements' by next to nothing, and Bi's in Bi₂Se₃ by over half."], "caution": "Some of these results are doubtful; see the notes after them.", "values": {"sites": {"Zr": {"Vzz_1e21_V_per_m2": 3.15, "asymmetry": 0.64, "isotope": "91Zr", "quadrupole_coupling_size_MHz": 13.4, "highest_NQR_line_MHz": 3.76}, "Ni": {"Vzz_1e21_V_per_m2": 6.02, "asymmetry": 0.0, "isotope": "61Ni", "quadrupole_coupling_size_MHz": 23.6, "highest_NQR_line_MHz": 11.8}, "Rh": {"Vzz_1e21_V_per_m2": 15.5, "asymmetry": 0.0}, "Au": {"Vzz_1e21_V_per_m2": 18.0, "asymmetry": 0.0, "Vzz_axis": "along c", "isotope": "197Au", "quadrupole_coupling_size_MHz": 238, "highest_NQR_line_MHz": 119}, "Zn": {"Vzz_1e21_V_per_m2": 2.58, "asymmetry": 0.94, "isotope": "67Zn", "quadrupole_coupling_size_MHz": 7.6, "highest_NQR_line_MHz": 2.03}}}, "structure": {"cell": {"a": 7.142, "c": 3.42}, "sites": [["Zr", "3j", 0.0741, 0.3316, 0], ["Ni", "1b", 0, 0, 0.5], ["Rh", "1d", "1/3", "2/3", 0.5], ["Au", "1e", "2/3", "1/3", 0], ["Zn", "3k", 0.3865, 0.3243, 0.5]], "relaxed_in": "r²SCAN", "starting_structure": "a calculated one from the Open Quantum Materials Database"}, "ground_state": {"method": "r²SCAN", "program": "our DFT code", "energy_above_hull_meV_per_atom": 8, "magnetic_order": "none"}, "notes_on_the_results": {"notes": ["By Löwdin's projections in our DFT code, Au's d orbitals hold 9.65 electrons, and dxy + dx²−y² − (dxz + dyz)/2 − dz² is −0.06, with z along the axis of Vzz. These counts move charge from anions to cations, so they compare only between sites with like neighbours, and to about 0.03 electron. A positive imbalance makes Vzz more positive, but uneven p orbitals, which aren't counted, often outweigh it.", "The gradient at Au is less sure than the known error says. Those of linear gold(I) were 11 to 38% too small, and those of square-planar gold(III) up to 1.9 mm/s off, most of all where the measured one is near zero.", "The gradient at Ni is less sure than the known error says. In our repeats of gradients over 0.3 × 10²¹ V/m² that passed our other checks, our DFT code's and VASP's sizes differed by over a quarter at 17 of 48 sites of Ni, against 4% of the sites of most other elements.", "At Zr, Ni, Rh and Zn, a coarser mesh of k-points may change the gradient by up to a quarter, or by 0.04 × 10²¹ V/m² where it is small.", "Where the asymmetry is near 1, Vzz's sign and axis say little."]}, "run_times": {"this_property": ["Our DFT code, r²SCAN single point with electric field gradients (9 atoms, 3,456 k-points): 3.3 min on 4 vCPUs (Intel Xeon).", "Our DFT code, r²SCAN single point with electric field gradients on a coarser k-mesh as a check (9 atoms, 1,539 k-points): 52 s on 4 vCPUs (Intel Xeon).", "Our DFT code, r²SCAN single point (9 atoms, 735 k-points): 40 s on 4 vCPUs (AMD EPYC).", "Together these used 19 vCPU-minutes."]}}